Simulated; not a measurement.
{"formula": "BaTa2O3(PO4)2", "space_group": "R-3m", "property": "electronic permittivity and Born charges", "method": {"name": "HSE06 perturbation theory, with the ions held, on the structure from r²SCAN", "program": "dft", "known_error": "In our tests of HSE06 on 19 crystals without moments, the electronic permittivity was typically 2% from the measured one, and at worst 35% too low."}, "notes": ["The indices and the reflectance, at normal incidence, hold well below the gap and above the vibrations, and the polarisability is by Clausius and Mossotti's relation. A single permittivity is a mean over directions, and the single index and the reflectance follow from the mean electronic permittivity. The principal indices are listed lowest first, and the birefringence is their spread.", "Tensors have x along a and y in the plane of a and b, and a Born tensor is that of the atom at its site's listed position, with a row for each direction of the field. An element's sites are numbered in the structure's order.", "The values leave out spin–orbit coupling.", "The remaining notes are on the crystal's structure and ground state.", "In a wide-gap oxide of Ti, V, Nb, Ta, Mo or W, the gap in r²SCAN is typically 0 to 15% below the measured edge of absorption, by our tests."], "caution": "Some of these results are doubtful; see the notes after them.", "structure": {"cell": {"a": 5.29, "c": 29.153}, "sites": [["Ba", "3a", 0, 0, 0], ["Ta", "6c", 0, 0, 0.1292], ["P", "6c", 0, 0, 0.3997], ["O", "6c", 0, 0, 0.3481], ["O", "9d", 0.5, 0, 0.5], ["O", "18h", 0.1588, 0.8412, 0.5819]], "relaxed_in": "r²SCAN", "starting_structure": "a calculated one, made by putting other elements into a structure from the Materials Project or the Crystallography Open Database and relaxing it with the learned potential PET-OMat"}, "values": {"electronic_permittivity": 3.24, "refractive_index": 1.8, "principal_refractive_indices": [1.755, 1.823, 1.823], "birefringence": 0.068, "reflectance_below_the_gap": 0.082, "electronic_polarisability_Å3_per_formula_unit": 24.1, "electronic_permittivity_tensor": [[3.32, 0, 0], [0, 3.32, 0], [0, 0, 3.08]], "born_charges_e": [{"site": "Ba", "mean": 2.8, "tensor": [[2.55, 0, 0], [0, 2.55, 0], [0, 0, 3.29]]}, {"site": "Ta", "mean": 7.46, "tensor": [[7.97, 0, 0], [0, 7.97, 0], [0, 0, 6.45]]}, {"site": "P", "mean": 4.2, "tensor": [[4.36, 0, 0], [0, 4.36, 0], [0, 0, 3.87]]}, {"site": "O1", "mean": -1.76, "tensor": [[-1.49, 0, 0], [0, -1.49, 0], [0, 0, -2.31]]}, {"site": "O2", "mean": -2.93, "tensor": [[-1.17, 0, 0], [0, -5.42, 3.17], [0, 1.63, -2.2]]}, {"site": "O3", "mean": -2.3, "tensor": [[-3.02, 1.09, 1.12], [1.09, -1.76, -0.65], [0.9, -0.52, -2.12]]}]}, "ground_state": {"method": "r²SCAN", "program": "dft", "energy_above_hull_meV_per_atom": 0, "magnetic_order": "none"}, "notes_on_the_results": {"notes": ["Those differ slightly, which adds to the error of any difference between the runs, and can by itself fail a check.", "The field's k-mesh was a little too coarse. So HSE06's response is corrected by two thirds of the change that r²SCAN shows from that mesh to a converged one, since HSE06's electronic permittivity changed by about that share in our tests. Uncorrected, the mean electronic permittivity is 3.22.", "The structure's stability wasn't tested in HSE06. In r²SCAN a vibration at Γ is imaginary, at 105i cm⁻¹."]}, "run_times": {"this_property": ["HSE06 single point (16 atoms, 16 k-points): 13 s on 16 vCPUs (Intel Xeon).", "HSE06 DFPT permittivity and Born charges with their ground state (16 atoms, 16 k-points): 5.1 min on 16 vCPUs (Intel Xeon).", "r²SCAN DFPT permittivity and Born charges with their ground state (16 atoms, 16 k-points): 2.8 min on 4 vCPUs (Intel Xeon).", "r²SCAN DFPT permittivity and Born charges with their ground state (16 atoms, 49 k-points, further k-points of its own for the field's response): 17 s on 16 vCPUs (AMD EPYC).", "Together these used 1.7 vCPU-hours."]}}